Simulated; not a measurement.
{"formula": "Sr3InAlSn2", "space_group": "Imm2", "property": "electric field gradients and quadrupole couplings", "method": {"name": "r²SCAN", "program": "dft", "known_error": "In our tests on 74 crystals, 83 quadrupole couplings of various elements lay typically 10% from the measured ones, and within 25% four times in five, though small ones can be far off."}, "notes": ["The gradients are for atoms at rest. Vzz is the tensor's principal value of largest size. A coupling is the size of eQVzz/h, for the isotope's tabulated quadrupole moment Q (Stone, IAEA, INDC(NDS)-0833, 2021). A site's number counts its element's sites in the structure's order.", "Spin–orbit coupling is left out, which can move the gradients at and beside In and Sn. In our tests it moved some heavy elements' by next to nothing, and Bi's in Bi₂Se₃ by over half."], "values": {"sites": {"Sr1": {"Vzz_1e21_V_per_m2": 0.38, "asymmetry": 0.18, "isotope": "87Sr", "quadrupole_coupling_size_MHz": 2.82, "highest_NQR_line_MHz": 0.469}, "Sr2": {"Vzz_1e21_V_per_m2": -1.27, "asymmetry": 0.48, "isotope": "87Sr", "quadrupole_coupling_size_MHz": 9.38, "highest_NQR_line_MHz": 1.53}, "Sr3": {"Vzz_1e21_V_per_m2": -2.8, "asymmetry": 0.28, "isotope": "87Sr", "quadrupole_coupling_size_MHz": 20.6, "highest_NQR_line_MHz": 3.41}, "In": {"Vzz_1e21_V_per_m2": -7.05, "asymmetry": 0.06, "isotope": "115In", "quadrupole_coupling_size_MHz": 132, "highest_NQR_line_MHz": 21.9}, "Al": {"Vzz_1e21_V_per_m2": -0.87, "asymmetry": 0.3, "Vzz_axis": "along c (towards a neighbouring In)", "isotope": "27Al", "quadrupole_coupling_size_MHz": 3.09, "highest_NQR_line_MHz": 0.912}, "Sn1": {"Vzz_1e21_V_per_m2": -5.46, "asymmetry": 0.67}, "Sn2": {"Vzz_1e21_V_per_m2": -8.53, "asymmetry": 0.2}}}, "structure": {"cell": {"a": 4.552, "b": 5, "c": 20.284}, "sites": [["Sr", "2a", 0, 0, 0], ["Sr", "2a", 0, 0, 0.3661], ["Sr", "2b", 0, 0.5, 0.6813], ["In", "2b", 0, 0.5, 0.2448], ["Al", "2b", 0, 0.5, 0.1155], ["Sn", "2a", 0, 0, 0.5408], ["Sn", "2a", 0, 0, 0.8293]], "relaxed_in": "r²SCAN", "starting_structure": "a calculated one from the Open Quantum Materials Database"}, "ground_state": {"method": "r²SCAN", "program": "dft", "energy_above_hull_meV_per_atom": 14, "magnetic_order": "none"}, "notes_on_the_results": {"notes": ["By Löwdin's projections, Al's p orbital along the axis of Vzz holds 0.75 electrons, and the two across it 0.76 each on average. These counts move charge from anions to cations, so they compare only between sites with like neighbours, and to about 0.03 electron. In our tests an imbalance of under 0.2 electron followed the gradient poorly.", "At Sr1, Sr2, Sr3, In, Sn1 and Sn2, a coarser mesh of k-points may change the gradient by up to a quarter, or by 0.04 × 10²¹ V/m² where it is small."]}, "run_times": {"this_property": ["r²SCAN single point with electric field gradients, 2 runs (7 atoms): 16 s (784 k-points) and 32 s (1,728 k-points) on 16 vCPUs (AMD EPYC).", "r²SCAN single point (7 atoms, 384 k-points): 39 s on 4 vCPUs (AMD EPYC).", "Together these used 15 vCPU-minutes."]}}